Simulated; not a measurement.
{"formula": "LaCoAl4", "space_group": "Pmma", "property": "surface energy and work function", "of": {"face": "(1 0 1)", "termination": "half a plane of Al, with La at 0.72 Å beneath it as cut"}, "method": {"name": "r²SCAN on a slab", "program": "dft", "known_error": "In our r²SCAN tests, work functions were 0.2 eV too low on average and up to 0.7 (37 faces of 16 crystals), and five elements' mean surface energies within 21% of measurement; compounds' are untested."}, "notes": ["The slab has no spin, so any moment that Co would take up at the face is left out.", "The surface stress is rough: in our test on one face of a metal, it went from 0.8 to 1.9 N/m with the mesh and the thickness.", "The cut leaves half of one plane on each side, and a face that ends in a whole plane can have very different values.", "The cut breaks 26.2 La–Al (3.15 to 3.34 Å), 16.7 Al–Al (2.80 to 3.20 Å) and 2.4 Co–Al (2.29 Å) bonds per nm², for the two new faces together.", "The slab is bare and stoichiometric. A learned potential (PET-OMat) chose its cut and starting positions, from which r²SCAN relaxed it. A reconstruction may have been missed, and no other thickness was tried."], "values": {"surface_energy_J_per_m2": 1.5, "work_function_eV": 3.41, "tensile_surface_stress_averaged_over_directions_N_per_m": 1.9, "outer_atoms_move_out_from_slab_middle_A": {"Al": -0.09}}, "structure": {"cell": {"a": 7.663, "b": 4.037, "c": 7.017}, "sites": [["La", "2e", 0.25, 0, 0.3899], ["Co", "2e", 0.25, 0, 0.8208], ["Al", "2a", 0, 0, 0], ["Al", "2f", 0.25, 0.5, 0.0449], ["Al", "4j", 0.072, 0.5, 0.7142]], "relaxed_in": "r²SCAN", "starting_structure": "a measured one from the Crystallography Open Database", "slab": {"atoms": 48, "thickness_A": 10.3, "surface_cell": {"a": 4.04, "b": 20.78, "gamma": 90.0}}}, "ground_state": {"method": "r²SCAN", "program": "dft", "energy_above_hull_meV_per_atom": 0, "magnetic_order": "none"}, "notes_on_the_results": {"notes": ["Another cut of this face gives 1.51 J/m², as the mean of its two sides."]}, "run_times": {"this_property": ["The learned potential PET-OMat, first guess at the structure, which DFT may not use (12 atoms): 9 s on 4 vCPUs (AMD EPYC).", "The learned potential PET-OMat, screening and relaxations of candidate slabs, 3 runs (at most 112 atoms): from 38 s (1 face) to 3.9 min (13 faces) on 16 vCPUs (AMD EPYC), summing to 5.3 min.", "r²SCAN relaxation in a fixed cell, 6 runs (cell with vacuum): from 19 s (24 atoms, 45 k-points, 5 steps) to 2.1 min (48 atoms, 30 k-points, 8 steps) on 16 vCPUs (AMD EPYC), summing to 5.8 min.", "r²SCAN single point, 12 runs: from 15 s (12 atoms, 1,120 k-points) to 72 s (48 atoms, 56 k-points, cell with vacuum) on 16 vCPUs, summing to 7.6 min.", "Together these used 5.0 vCPU-hours.", "These runs were for 6 cuts of its faces together."]}}